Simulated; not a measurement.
{"formula": "Sr12Zn6In", "space_group": "Im-3", "property": "electric field gradients and quadrupole couplings", "method": {"name": "r²SCAN", "program": "dft", "known_error": "In our tests on 74 crystals, 83 quadrupole couplings of various elements lay typically 10% from the measured ones, and within 25% four times in five, though small ones can be far off."}, "notes": ["The gradients are for atoms at rest. Vzz is the tensor's principal value of largest size. A coupling is the size of eQVzz/h, for the isotope's tabulated quadrupole moment Q (Stone, IAEA, INDC(NDS)-0833, 2021).", "Spin–orbit coupling is left out, which can move the gradients at and beside In. In our tests it moved some heavy elements' by next to nothing, and Bi's in Bi₂Se₃ by over half."], "caution": "Some of these results are doubtful; see the notes after them.", "structure": {"cell": {"a": 11.219}, "sites": [["Sr", "24g", 0, 0.1844, 0.2944], ["Zn", "12e", 0.1126, 0, 0.5], ["In", "2a", 0, 0, 0]], "relaxed_in": "r²SCAN", "starting_structure": "a calculated one from the Alexandria database"}, "values": {"sites": {"Sr": {"Vzz_1e21_V_per_m2": 2.93, "asymmetry": 0.31, "isotope": "87Sr", "quadrupole_coupling_size_MHz": 21.6, "highest_NQR_line_MHz": 3.57}, "Zn": {"Vzz_1e21_V_per_m2": 3.58, "asymmetry": 0.7, "Vzz_axis": "along ⟨100⟩", "isotope": "67Zn", "quadrupole_coupling_size_MHz": 10.6, "highest_NQR_line_MHz": 2.94}, "In": {"Vzz_1e21_V_per_m2": 0.0}}}, "ground_state": {"method": "r²SCAN", "program": "dft", "energy_above_hull_meV_per_atom": 25, "magnetic_order": "none", "kind_of_order_is_decided_in_this_method": false}, "notes_on_the_results": {"notes": ["At Sr, a coarser mesh of k-points may change the gradient by up to a quarter, or by 0.04 × 10²¹ V/m² where it is small.", "The remaining notes are on the crystal's structure and ground state.", "No moments are counted, by the atomic spheres and the net moment, but the run that gives the ground state's energy is spin-polarised, which the real crystal may not be. Its spin density's absolute value adds up to 0.22 μB per atom. Other results here may be for a state without spin. A rougher run with a net moment of 2 μB held in the primitive cell lay 9.7 meV per atom lower, so a state with moments probably lies lower."]}, "run_times": {"this_property": ["r²SCAN single point with electric field gradients (19 atoms, 256 k-points): 15 s on 16 vCPUs (AMD EPYC).", "r²SCAN single point with electric field gradients (19 atoms, 5×5×5 k-mesh): 28 s on 4 vCPUs (Intel Xeon).", "Together these used 5.9 vCPU-minutes."]}}